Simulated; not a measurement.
{"formula": "CmPO4", "space_group": "P2_1/c", "property": "relaxed structure and formation energy", "method": {"name": "r²SCAN", "program": "dft", "known_error": "On compounds of Pa to Cm in our tests, with or without rVV10, it missed over 50 measured formation enthalpies by 0.07 to 0.08 eV per atom and 147 volumes by 2.2% on average."}, "notes": ["DFT took every step of the relaxation. No distortion of lower symmetry was looked for, except any that an order of spins or orbitals brings, so the crystal may be unstable against one.", "The values with spin–orbit coupling rest on a further run, with no atom moved and the spins started along c. All the others leave it out. With Pa to Cm we haven't tested the coupling's effect on the formation energy against measurement, and it can differ much between functionals and between programs.", "The hull is built from a list of measured and predicted phases of these elements, in the same method. Most of those were relaxed by a learned potential and then loosely by DFT, which in a few left the potential's cell as it was.", "In our tests the cohesive energies of Th to Cm missed by up to 1 eV per atom.", "The density takes Cm's mass number as 247.", "A label such as O1 counts that element's sites, in the structure's order.", "Nearly all the compounds of Cm from which the hull is built are copies of like elements' compounds, so a missing competing phase is likelier than usual.", "Curium has no stable isotope, so this crystal is radioactive.", "Its gap is called direct or indirect in the zone of the magnetic cell, which is twice as large as the crystal's primitive cell and folds its bands.", "The gap in r²SCAN is typically 20 to 30% too narrow, by our tests.", "With spin–orbit coupling a gap in r²SCAN is usually too narrow, so it needn't be nearer the real one than the gap without.", "r²SCAN can choose the wrong magnetic order, or give one to a crystal that really has none."], "caution": "Some of these results are doubtful; see the notes after them.", "structure": {"cell": {"a": 6.405, "b": 6.959, "c": 8.119, "beta": 126.15}, "sites": [["Cm", "4e", 0.1846, 0.156, 0.2826], ["P", "4e", 0.3102, 0.6613, 0.1976], ["O", "4e", 0.1201, 0.6667, 0.6183], ["O", "4e", 0.189, 0.5042, 0.2498], ["O", "4e", 0.3391, 0.6022, 0.029], ["O", "4e", 0.4122, 0.2105, 0.1229]], "relaxed_in": "r²SCAN", "before_relaxation": {"source": "a guess, made by putting other elements into another crystal's structure, with its cell estimated from like compounds, by learned potentials and a fit to DFT's volumes", "space_group": "P2_1/c", "cell": {"a": 6.388, "b": 6.92, "c": 8.091, "beta": 126.23}, "sites": [["Cm", "4e", 0.1878, 0.1546, 0.2838], ["P", "4e", 0.3096, 0.6603, 0.1974], ["O", "4e", 0.119, 0.666, 0.617], ["O", "4e", 0.1851, 0.5025, 0.2486], ["O", "4e", 0.3415, 0.6001, 0.0291], ["O", "4e", 0.4105, 0.2092, 0.1222]]}}, "values": {"formation_energy_eV_per_atom": -3.157, "energy_above_hull_meV_per_atom": 0, "cohesive_energy_eV_per_atom": 6.25, "band_gap_eV": 4.57, "gap_is_direct": false, "least_direct_gap_eV": 4.58, "density_g_per_cm3": 7.77, "volume_Å3_per_atom": 12.18, "magnetic_order": "antiferromagnetic", "kind_of_order_is_decided_in_this_method": true, "net_moment_μB_per_formula_unit": 0.0, "formation_energy_with_spin_orbit_eV_per_atom": -3.139, "band_gap_with_spin_orbit_eV": 3.86, "dimensions_of_bonding": 3, "is_polar": false, "nearest_neighbours_Å": {"P–O": 1.53, "Cm–O": 2.42}, "neighbours": {"Cm": "9 O at 2.42 to 2.80 Å [1 more O at 3.24 Å]", "P": "4 O (1 at 1.53, 2 at 1.54 and 1 at 1.55 Å)", "O1": "1 P at 1.55 Å and 3 Cm (1 at 2.52, 1 at 2.63 and 1 at 2.80 Å)", "O2": "1 P at 1.54 Å and 2 Cm at 2.44 and 2.48 Å", "O3": "1 P at 1.54 Å and 2 Cm at 2.42 and 2.51 Å", "O4": "1 P at 1.53 Å and 2 Cm at 2.42 and 2.49 Å"}, "lowest_mixture_of_other_formulas": [{"formula": "Cm2P4O13", "space_group": "C2/c", "share_of_atoms": 0.633, "formation_energy_eV_per_atom": -2.814, "structure_is_by_analogy": true}, {"formula": "Cm3O3(PO4)", "space_group": "C2/m", "share_of_atoms": 0.367, "formation_energy_eV_per_atom": -3.338, "structure_is_by_analogy": true}], "energy_above_that_mixture_meV_per_atom": -150}, "notes_on_the_results": {"notes": ["Through its 9 O, Cm shares edges with 6 Cm and 2 P, and corners with 5 P. Through its 4 O, P shares edges with 2 Cm, and corners with 5 Cm.", "The formation energy is relative to antiferromagnetic distorted double hcp Cm, black P (measured enthalpies usually start from red P or else from white P, which lies higher) and O₂ molecules.", "Another structure of this formula, one built by analogy with a form of NdPO₄, in space group I4_1/amd, lies 9 meV per atom above the crystal.", "The relaxed crystal is itself among the listed phases, one built by analogy with a form of SmPO₄.", "Its band edges weren't searched for again with spin–orbit coupling, so its gap with that may be too wide."]}, "run_times": {"relaxation_and_ground_state": ["r²SCAN single point, 4 runs (24 atoms, 36 k-points, spin-polarised): from 24 s (light settings) to 36 s on 4 vCPUs (AMD EPYC), summing to 2.0 min.", "r²SCAN single point, 15 runs (spin-polarised): from 12 s (48 atoms, 18 k-points, light settings) to 3.1 min (24 atoms, 144 k-points) on 16 vCPUs, summing to 11 min.", "r²SCAN relaxation (24 atoms, 36 k-points, spin-polarised, 7 steps): 2.2 min on 16 vCPUs (Intel Xeon).", "r²SCAN single point with band energies, 4 runs (48 atoms, spin-polarised): from 26 s (12 k-points, bands at 16 k-points) to 3.9 min (72 k-points, bands at 68 k-points) on 16 vCPUs, summing to 9.7 min.", "r²SCAN+SOC single point with band energies (48 atoms, 12 k-points, bands at 16 k-points): 15 min on 16 vCPUs (Intel Xeon).", "Together these used 10 vCPU-hours."]}}